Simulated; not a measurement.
{"formula": "CuV3O8", "space_group": "P-1", "property": "phonon spectrum", "method": {"name": "harmonic phonons by finite displacements in r²SCAN", "program": "The DFT code for the forces and phonopy 4.13 for the interpolation, with our own scripts for the force constants and sums", "known_error": "In our tests of r²SCAN on magnetic insulators, mostly with a U, the highest optical frequency at Γ, without any longitudinal shift, was typically 1% from the measured one and at worst 35% (17 crystals), and the entropy, which lacks the spins' part, up to 22% too low (4)."}, "notes": ["The force constants are from frozen waves at 12 distinct wavevectors, on a superlattice that is at least 11 Å across.", "The LO–TO splitting is from Born charges and ε∞ found by perturbation theory with PBEsol+U, on the crystal as relaxed in PBEsol+U, with a U of 7 eV on Cu and 2.4 eV on V, so the longitudinal modes and the highest frequency are less sure than the rest.", "The optical frequencies at Γ are without the shift of the longitudinal modes.", "The sums over the modes are given whether or not the crystal survives to each temperature, and leave out anharmonicity, thermal expansion and the spins' part.", "The forces are those of its calculated ferrimagnetic order at 0 K.", "An instability between the calculated wavevectors could be missed, as could a weak one to a uniform strain.", "The Debye temperature is that of a Debye spectrum with the same mean frequency, and can lie far from the usual one, which rests on the sound waves.", "The dispersion's lines are in the reciprocal axes of the conventional cell, and run from Γ up to the wave that doubles the primitive cell. A point with * is interpolated, which is least sure for the lowest branches, and can make a real mode imaginary. At ζ = 0 the longitudinal modes have their shift for that direction.", "Wavevectors q are in the reciprocal axes of the conventional cell.", "The remaining notes are on the crystal's structure and ground state.", "r²SCAN binds monovalent Cu in oxides too weakly against divalent Cu and the metal, by about 0.1 eV for each Cu atom in our test against measurement. So it makes Cu₂O unstable against CuO and Cu, though the real one is stable.", "r²SCAN can choose the wrong magnetic order, or give one to a crystal that really has none."], "caution": "The crystal's structure or ground state is in some doubt; see the notes after the results.", "values": {"has_imaginary_modes": false, "highest_frequency_cm-1": 988, "optical_frequencies_at_gamma_cm-1": [113, 123, 155, 167, 183, 186, 211, 225, 233, 245, 247, 281, 304, 320, 339, 347, 360, 385, 397, 399, 424, 426, 440, 461, 470, 594, 645, 713, 714, 822, 893, 925, 933], "highest_longitudinal_frequency_at_gamma_cm-1": 988, "frequencies_at_zone_boundary_cm-1": {"q = (0, 1/2, 0)": [33, 79, 112, 133, 141, 167, 177, 190, 204, 215, 236, 237, 272, 280, 286, 293, 303, 328, 334, 351, 369, 388, 405, 425, 448, 455, 481, 487, 691, 696, 711, 831, 832, 887, 933, 934], "q = (0, 0, 1/2)": [47, 83, 86, 104, 120, 128, 152, 188, 198, 209, 232, 250, 254, 260, 280, 286, 323, 327, 331, 363, 386, 388, 407, 420, 433, 433, 486, 494, 592, 646, 713, 714, 882, 891, 929, 941], "q = (1/2, 0, 0)": [79, 96, 115, 130, 144, 165, 176, 182, 210, 229, 241, 244, 262, 265, 278, 290, 297, 312, 333, 350, 371, 372, 387, 419, 424, 460, 486, 488, 639, 686, 717, 776, 831, 880, 931, 953], "q = (1/2, 1/2, 0)": [79, 98, 124, 127, 143, 165, 166, 174, 185, 210, 226, 228, 265, 267, 273, 283, 291, 316, 333, 360, 374, 382, 406, 418, 430, 455, 482, 493, 614, 657, 759, 808, 836, 866, 926, 968], "q = (1/2, 1/2, 1/2)": [80, 88, 106, 131, 144, 152, 166, 173, 199, 220, 230, 239, 244, 249, 282, 287, 303, 328, 335, 352, 358, 391, 413, 417, 431, 443, 458, 498, 609, 651, 753, 805, 827, 882, 937, 938], "q = (0, 1/2, 1/2)": [97, 97, 103, 107, 123, 149, 163, 182, 223, 228, 240, 246, 261, 262, 290, 307, 312, 327, 342, 360, 369, 376, 404, 421, 432, 464, 471, 495, 692, 694, 708, 777, 842, 893, 921, 937], "q = (1/2, 0, 1/2)": [102, 115, 118, 127, 148, 168, 173, 201, 213, 222, 225, 240, 255, 258, 268, 282, 315, 316, 333, 349, 362, 383, 395, 403, 429, 452, 462, 516, 632, 679, 723, 734, 835, 892, 924, 946]}, "dispersion_cm-1": {"(ζ, 0, 0)": {"ζ = 0": [0, 0, 0, 113, 123, 162, 167, 185, 186, 217, 225, 233, 245, 247, 302, 320, 337, 339, 347, 363, 385, 399, 408, 424, 435, 461, 466, 480, 594, 691, 713, 784, 827, 893, 933, 958], "ζ = 1/4*": [58, 65, 102, 123, 134, 164, 170, 173, 206, 220, 224, 237, 248, 265, 296, 299, 308, 322, 348, 361, 374, 383, 411, 420, 423, 457, 477, 486, 619, 685, 716, 779, 830, 888, 933, 954], "ζ = 1/2": [79, 96, 115, 130, 144, 165, 176, 182, 210, 229, 241, 244, 262, 265, 278, 290, 297, 312, 333, 350, 371, 372, 387, 419, 424, 460, 486, 488, 639, 686, 717, 776, 831, 880, 931, 953]}, "(0, ζ, 0)": {"ζ = 0": [0, 0, 0, 113, 123, 161, 167, 184, 186, 212, 233, 243, 245, 249, 288, 317, 339, 347, 360, 378, 385, 399, 399, 424, 426, 461, 468, 513, 594, 700, 713, 822, 865, 893, 933, 942], "ζ = 1/4*": [41, 55, 100, 135, 137, 157, 171, 179, 209, 212, 218, 230, 255, 271, 284, 296, 326, 342, 346, 365, 380, 389, 405, 424, 437, 463, 469, 495, 643, 700, 712, 822, 851, 890, 933, 938], "ζ = 1/2": [33, 79, 112, 133, 141, 167, 177, 190, 204, 215, 236, 237, 272, 280, 286, 293, 303, 328, 334, 351, 369, 388, 405, 425, 448, 455, 481, 487, 691, 696, 711, 831, 832, 887, 933, 934]}, "(0, 0, ζ)": {"ζ = 0": [0, 0, 0, 115, 123, 157, 167, 186, 188, 220, 226, 233, 245, 247, 281, 306, 329, 339, 347, 360, 385, 399, 400, 424, 427, 446, 461, 507, 594, 655, 713, 714, 887, 893, 933, 946], "ζ = 1/4*": [28, 43, 69, 102, 128, 148, 158, 182, 193, 217, 228, 244, 250, 253, 279, 292, 322, 342, 345, 355, 386, 390, 407, 421, 429, 438, 474, 503, 593, 651, 712, 715, 885, 892, 931, 944], "ζ = 1/2": [47, 83, 86, 104, 120, 128, 152, 188, 198, 209, 232, 250, 254, 260, 280, 286, 323, 327, 331, 363, 386, 388, 407, 420, 433, 433, 486, 494, 592, 646, 713, 714, 882, 891, 929, 941]}}, "density_of_states": {"bin_width_cm-1": 50, "percent_of_modes": [1, 5, 9, 8, 11, 10, 8, 9, 9, 6, 1, 0, 2, 3, 3, 2, 3, 3, 5, 1]}, "mean_frequency_cm-1": 394, "mean_frequency_by_element_cm-1": {"Cu": 194, "V": 362, "O": 431}, "debye_temperature_of_the_mean_frequency_K": 756, "widest_gap_cm-1": 70, "branch_groups": [{"branches": 28, "range_cm-1": [0, 522], "kinetic_energy_percent": {"O": 64, "V": 25, "Cu": 11}}, {"branches": 6, "range_cm-1": [592, 905], "kinetic_energy_percent": {"O": 71, "V": 29}}, {"branches": 2, "range_cm-1": [919, 988], "kinetic_energy_percent": {"O": 83, "V": 17}}], "zero_point_energy_meV_per_atom": 73.3, "vibrational_free_energy_meV_per_atom": {"50 K": 73, "100 K": 72, "200 K": 64, "298 K": 48, "600 K": -34, "1000 K": -197}, "vibrational_entropy_J_per_K_mol_atoms": {"50 K": 1.1, "100 K": 4.2, "200 K": 11.8, "298 K": 18.3, "600 K": 32.8, "1000 K": 44.8}, "isochoric_heat_capacity_J_per_K_mol_atoms": {"50 K": 2.4, "100 K": 7.3, "200 K": 14.5, "298 K": 18.3, "600 K": 22.7, "1000 K": 24.1}, "isochoric_specific_heat_at_298_K_J_per_g_K": 0.638, "mean_on_site_force_constant_N_per_m": {"Cu": 191, "V": 579, "O": 233}, "rms_displacement_along_one_axis_at_298_K_Å": {"Cu": 0.094, "V": 0.079, "O": 0.099}, "rms_displacement_along_one_axis_at_0_K_Å": {"Cu": 0.044, "V": 0.039, "O": 0.06}, "rms_displacement_by_axis_at_298_K_Å": {"Cu": {"a": 0.081, "b": 0.103, "c": 0.094}, "V": {"a": 0.074, "b": 0.074, "c": 0.09}, "O": {"a": 0.093, "b": 0.098, "c": 0.106}}}, "structure": {"cell": {"a": 4.88, "b": 5.186, "c": 6.547, "alpha": 82.51, "beta": 88.49, "gamma": 66.7}, "sites": [["Cu", "1a", 0, 0, 0], ["V", "1b", 0, 0, 0.5], ["V", "2i", 0.3659, 0.3225, 0.7257], ["O", "2i", 0.2161, 0.2368, 0.9389], ["O", "2i", 0.2324, 0.2127, 0.5361], ["O", "2i", 0.2356, 0.8515, 0.2595], ["O", "2i", 0.2533, 0.6916, 0.6776]], "relaxed_in": "r²SCAN", "starting_structure": "a calculated one from the Open Quantum Materials Database"}, "ground_state": {"method": "r²SCAN", "program": "dft", "energy_above_hull_meV_per_atom": 27, "magnetic_order": "ferrimagnetic"}, "notes_on_the_results": {"notes": ["The zone's boundary is listed only where a wave doubles the cell. The softest mode there has 40% of its kinetic energy on V, 36% on Cu and 24% on O. Cu moves furthest.", "The remaining notes are on the crystal's structure and ground state.", "The crystal's relaxation began in space group C2/m with 12 atoms in the primitive cell, and didn't keep that symmetry.", "Without a U, the gap in r²SCAN of a compound with moments on an open d shell can be several times too narrow."]}, "run_times": {"this_property": ["r²SCAN single point, 251 runs (spin-polarised): from 28 s (12 atoms, 384 k-points) to 6.1 min (48 atoms, 96 k-points) on 16 vCPUs, summing to 10 h.", "PBEsol+U single point, 5 runs (spin-polarised): from 9 s (24 atoms, 36 k-points) to 29 s (24 atoms, 144 k-points) on 16 vCPUs (AMD EPYC), summing to 90 s.", "PBEsol+U single point, 2 runs (24 atoms, 18 k-points, spin-polarised, light settings): 8 to 9 s each on 4 vCPUs (AMD EPYC).", "PBEsol+U search for the lowest filling of the orbitals, 2 runs (24 atoms, 12 k-points, spin-polarised, light settings): 8 to 75 s each on 4 vCPUs (AMD EPYC).", "PBEsol+U relaxation (24 atoms, 72 k-points, spin-polarised, 6 steps): 55 s on 16 vCPUs (AMD EPYC).", "PBEsol+U single point with band energies, 3 runs (12 atoms, 252 k-points, spin-polarised): from 12 s (bands at 15 k-points) to 30 s (bands at 396 k-points) on 16 vCPUs (AMD EPYC), summing to 56 s.", "PBEsol+U DFPT permittivity and Born charges with their ground state (12 atoms, 168 k-points, 192-point k-mesh for the field's response in a reduced basis, 576-point k-mesh for the sum of the electric susceptibility, spin-polarised): 5.1 min on 16 vCPUs (AMD EPYC).", "phonopy, phonon spectrum and thermal properties from given force constants (12 atoms): 6 s on 4 vCPUs (AMD EPYC).", "phonopy, phonon density of states from given force constants (12 atoms): 4 s on 4 vCPUs (AMD EPYC).", "phonopy, phonon dispersion from given force constants (12 atoms): 2 s on 4 vCPUs (AMD EPYC).", "Together these used 167 vCPU-hours."]}}